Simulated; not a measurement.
{"formula": "TiO2", "space_group": "P4_2/mnm", "property": "point defect", "of": {"defect": "Cl on O's site"}, "method": {"name": "r²SCAN supercell at one k-point, searched from several starting structures in PBEsol, relaxed in VASP, given its energies by single points in our DFT code, corrected for its size, and set against HSE06's band edges, with VASP's changes of energy in a larger supercell of 192 atoms", "program": "VASP 6.6.1 for the supercells' structures, with our DFT code for their energies, our DFT code for the band edges and the permittivity, and pydefect 0.10.1 for the correction", "known_error": "Twenty donors' levels were 0.15 eV from measured ones on average, but the seven deeper than 0.1 eV were 0.4 off and the worst 1.4; formation energies were 0.5 eV off for Schottky and Frenkel pairs, nearly all in halides, and a like calculation of neutral oxygen vacancies was 0.8 eV off; those tests had no larger supercell. All those tests but the oxygen vacancies' had VASP's energies for the supercells, and not our DFT code's. The cells weren't relaxed again in our DFT code, which would usually change the energies only slightly."}, "notes": ["Only the nearest neighbours are listed, so longer bonds may be left out. In such a compound of Ti, HSE06's gap may be too wide as well as too narrow, and the levels' depths err with it. The edges' error also passes into the formation energies of charged states, and of those with a shallow or localised carrier.", "The remaining notes are on the crystal's structure and ground state.", "A real form can lie above another if it is made at high pressure or temperature. DFT can also misrank two forms, as r²SCAN puts rutile above anatase, and hcp Co above bcc.", "The gap in r²SCAN is typically 20 to 30% too narrow, by our tests."], "caution": "Some of these results are doubtful; see the notes after them.", "values": {"host_band_gap_eV": 3.38, "stable_charges": [1, 0], "further_charges_may_be_stable": true, "transition_levels": [{"charges": "+1/0", "above_valence_band_eV": 3.28, "below_conduction_band_eV": 0.1, "kind": "electron localised at the defect"}], "formation_energy_with_fermi_level_at_valence_band_top_eV": {"+1": -1.16, "0": 2.12}, "formation_energy_with_fermi_level_in_mid_gap_eV": 0.53, "growth_for_these_energies": {"favours_the_defect": "most", "chemical_potentials_from_elements_at_0_K_eV": {"Cl": -1.73, "O": -3.72}, "in_equilibrium_with": ["solid TiCl₃ from the Materials Project", "solid Ti₈O₁₅ from the Materials Project"]}, "unpaired_electrons": {"+1": 0, "0": 1}}, "structure": {"cell": {"a": 4.597, "c": 2.954}, "sites": [["Ti", "2a", 0, 0, 0], ["O", "4f", 0.3046, 0.3046, 0]], "relaxed_in": "r²SCAN", "starting_structure": "a measured one from the Crystallography Open Database"}, "ground_state": {"method": "r²SCAN", "program": "our DFT code", "energy_above_hull_meV_per_atom": 14, "magnetic_order": "none"}, "notes_on_the_results": {"notes": ["Charges from +1 to −1 were calculated, in a supercell of 78 atoms whose images lie 9.7 Å apart. There, at one mean-value k-point, away from Γ, VASP relaxed eight defect structures with PBEsol, and then, with r²SCAN, the best at each charge that the defect held. A relaxation stops, often at its first step in the second functional, once it is predicted to gain under 4 meV more in the first or 8 meV in the second, and that gain is counted. One that runs out of steps may have up to 50 meV left. The size correction (after Kumagai and Oba) uses a static permittivity of over 200.", "Aligned by the mean electrostatic potential, HSE06's valence-band top lies 0.62 eV below r²SCAN's, and its conduction-band bottom 0.57 eV above r²SCAN's, whose gap is 2.19 eV with the supercell's settings. Unless it is said below, a deep level stays put while those edges move, so its depth changes by that edge's shift.", "The formation energies and levels are from single points in our DFT code with r²SCAN, at the same k-point, on the structures that VASP relaxed: the perfect cell's and the defect's at a charge of +1, and also as the trapped electron distorts it. The elements' energies are our DFT code's too, as the chemical potentials are. The structures, the spins, the orbitals that decide which states count and the changes in the larger supercell are VASP's. So are r²SCAN's own gap and band edges above.", "With r²SCAN, VASP also relaxed the states that are stable or nearly so in a larger supercell, of 192 atoms whose images lie 13.0 Å apart, and corrected them likewise. That changed their energies by +0.03 eV at +1 and 0.00 eV at 0 with the electron trapped. The results include those changes, while the structures and any other state's energy are the first cell's. Counting from the valence-band top, the first cell alone gave (+1/0) at 3.30 eV.", "At the level (+1/0) the electron is localised on and around one Ti (one with 6 O neighbours). Its energy is taken from the orbital that it fills, in the distorted cell with that orbital empty, since r²SCAN would spread it out, and moves with the conduction-band bottom from r²SCAN to HSE06. It isn't known whether the defect can turn negative, since no starting structure put a second electron into the first one's distortion.", "At a charge of +1, it has 3 Ti at 2.29 to 2.32 Å and 4 O at 2.66 to 2.79 Å, where O had 3 Ti at 1.95 to 1.98 Å and 4 O at 2.54 to 2.78 Å. At a charge of 0 the defect has the localised electron. 40% of its orbital is on one Ti, with 31% on another Ti nearby. The first Ti's 6 bonds to O, of 1.93 to 2.05 Å, change by between −0.05 and +0.07 Å.", "These further numbers aren't settled. The distortion that traps the electron costs 0.57 eV, so that its light would peak at 2.71 eV.", "Cl₂ and O₂ are taken as no richer than at 1000 K and 1 bar, and all else is at 0 K. With the Fermi level less than 1.16 eV above the valence-band top its energy is below zero, so it would form until it had pushed the Fermi level back.", "The remaining notes are on the crystal's structure and ground state.", "The crystal lies 14 meV per atom above another structure of this formula, a measured one (COD 7206075) in space group I4_1/amd."]}, "run_times": {"this_property": ["Our DFT code, r²SCAN single point, 4 runs: from 5 s (6 atoms, 144 k-points) to 30 s (78 atoms, 1 k-point, charged cell) on 4 vCPUs, summing to 81 s.", "Our DFT code, HSE06 single point with band energies (6 atoms, 200 k-points, bands at 3 k-points): 17 s on 16 vCPUs (AMD EPYC).", "Our DFT code, r²SCAN single point with band energies, 2 runs (6 atoms, 490 k-points): 5 s (bands at 23 k-points) and 9 s (bands at 4 k-points) on 4 vCPUs (Intel Xeon).", "Our DFT code, r²SCAN DFPT Γ-point phonons, permittivity and Born charges with their ground state (6 atoms, 216 k-points, 216-point k-mesh for the density and further k-points of its own for the field's response): 23 s on 4 vCPUs (AMD EPYC).", "Our DFT code, r²SCAN DFPT Γ-point phonons with their ground state (6 atoms, 882 k-points): 14 s on 16 vCPUs (AMD EPYC).", "pydefect, finite-size charge corrections, 14 runs: 2 to 4 s each on 4 vCPUs, summing to 34 s.", "Its runs, timed or not, include those on the perfect crystal, and any on an element, but not those behind its hull of competing phases."]}}